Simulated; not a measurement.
{"formula": "Co5Ir", "space_group": "P-62m", "property": "orbital make-up of the electronic states", "method": {"name": "r²SCAN, with Löwdin's projections of the states", "program": "our DFT code", "known_error": "In our tests on 61 crystals, our DFT code and VASP agreed within 0.05 eV on a centre and 1 point on a share nine times in ten, but another choice of orbitals often changes a share by 10 to 60% of itself, and typically moves a centre by 0.1 eV, or by 0.3 for an early metal's d and 0.7 for a metal's p."}, "notes": ["Our DFT code projects the states on free atoms' orbitals, made orthogonal by Löwdin's method, and our own script averages over energy, so counts and shares are approximate.", "A shell's centre is the mean energy of the middle 80% of its filled states, over all its element's atoms, and its marks are the means around their 10% and 90% points. Its count includes its share of the bonds, so a formally empty shell has one too.", "Energies are from the Fermi level, and states are counted down to −12 eV. A shell may have gaps between its marks, so its centre is a mean and needn't be a level. Weight in a distant band can pull a mark far out, and the centre too.", "Densities of states are of both spins, and are converged to about 5%, except beside narrow peaks and in dips. Those at the Fermi level are averaged over about 0.1 eV, so beside a steep edge they take in its tail.", "The rest of the states lies in shells that aren't named, such as most elements' outer s, or in no orbital, as between the atoms. Most metals' empty p shells aren't projected on, so their neighbours' counts and shares take in part of that weight.", "These states are calculated without spin–orbit coupling, which would split Ir 5d.", "The remaining notes are on the crystal's structure and ground state.", "r²SCAN puts the magnetic metals Cr, Fe and Co too low in energy beside many of their compounds, so one that has been made can seem unstable, most of all where that element is among its competing phases.", "The magnetic orders were compared without spin–orbit coupling, which is strong on Ir, and can change which is lowest.", "r²SCAN can give a metal moments that are too large, or that the real one lacks, and can choose the wrong order."], "values": {"filled_shells": {"Co 3d": {"electrons_per_atom": 7.7, "centre_eV": -2.65, "lower_mark_eV": -5.0, "upper_mark_eV": -0.7}, "Ir 5d": {"electrons_per_atom": 8.1, "centre_eV": -3.59, "lower_mark_eV": -5.8, "upper_mark_eV": -0.8}}, "states_at_the_fermi_level_per_eV_per_atom": 0.74, "mean_states_per_eV_per_atom_in_ranges_from_the_fermi_level": {"−1.5 to 0 eV": 1.42, "−0.3 to 0 eV": 0.77, "0 to 0.3 eV": 0.76, "0 to 1.5 eV": 1.01}, "shares_at_the_fermi_level_percent": {"Co 3d": 80, "Ir 5d": 10, "the rest": 10}, "states_at_the_fermi_level_per_eV_per_atom_of_its_element": {"Co 3d": 0.71, "Ir 5d": 0.44}}, "structure": {"cell": {"a": 4.399, "c": 4.083}, "sites": [["Co", "2c", "1/3", "2/3", 0], ["Co", "3g", 0.3425, 0, 0.5], ["Ir", "1a", 0, 0, 0]], "relaxed_in": "r²SCAN", "starting_structure": "a calculated one from the Alexandria database"}, "ground_state": {"method": "r²SCAN", "program": "our DFT code", "energy_above_hull_meV_per_atom": 17, "magnetic_order": "ferromagnetic"}, "notes_on_the_results": {"notes": ["Within 1.5 eV of the Fermi level the density of states, per eV and atom and averaged over about 0.1 eV, is highest (1.95) at −1.00 eV. Within 1.5 eV of the Fermi level it is lowest (0.69) at +0.40 eV."]}, "run_times": {"this_property": ["Our DFT code, r²SCAN single point with density of states (6 atoms, 9×9×9 k-mesh, 4,624-point k-mesh for the density of states, spin-polarised): 28 s on 16 vCPUs (AMD EPYC)."]}}